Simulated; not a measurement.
{"formula": "CaAu2F12", "space_group": "P-4m2", "property": "surface energy and band edges", "of": {"face": "(1 0 0)", "terminations": ["2 F, with CaAuF2 at 1.24 Å beneath it as cut", "2 F, with AuF2 at 1.46 Å beneath it as cut"]}, "method": {"name": "r²SCAN+rVV10 on a slab", "program": "dft"}, "notes": ["The cut breaks 5.1 Ca–F (2.48 Å) bonds per nm², for the two new faces together.", "The slab's two sides differ, so its energy and stress are their means, and any pair of numbers is in the order of the terminations.", "The slab is bare and stoichiometric. A learned potential (PET-OMat) chose its cut.", "The values leave out spin–orbit coupling.", "The remaining notes are on the crystal's structure and ground state.", "A real form can lie above another if it is made at high pressure or temperature. DFT can also misrank two forms, as r²SCAN puts rutile above anatase, and hcp Co above bcc.", "In our tests on compounds of Rh, Ir, Pd, Pt or Au with oxygen or a halogen, the gap in r²SCAN+rVV10 was typically 30 to 50% narrower than HSE06's, which may itself be too wide."], "caution": "Some of these results are doubtful; see the notes after them.", "structure": {"cell": {"a": 6.015, "c": 6.465}, "sites": [["Ca", "1a", 0, 0, 0], ["Au", "2g", 0, 0.5, 0.2391], ["F", "2g", 0, 0.5, 0.5316], ["F", "2g", 0, 0.5, 0.9435], ["F", "8l", 0.2066, 0.2579, 0.2282]], "relaxed_in": "r²SCAN+rVV10", "starting_structure": "a calculated one from the Materials Project", "slab": {"atoms": 45, "thickness_A": 18.0, "surface_cell": {"a": 6.01, "b": 6.46, "gamma": 90.0}}}, "values": {"mean_surface_energy_J_per_m2": null, "ionisation_energy_eV": null, "electron_affinity_eV": null}, "ground_state": {"method": "r²SCAN+rVV10", "program": "dft", "energy_above_hull_meV_per_atom": 34, "magnetic_order": "none"}, "notes_on_the_results": {"notes": ["As cut, the slab seems to have an electric field inside, from a polar cut or from charge that passes between its sides, and it wasn't relaxed. Another termination of this face needn't have one. Such a field tilts a slab's levels, and makes its energy depend on its thickness. So its figures are unreliable, and none is given as a value.", "The remaining notes are on the crystal's structure and ground state.", "The crystal lies 34 meV per atom above another structure of this formula, one built by analogy in space group C2."], "on_the_method": {"known_error": "None applies, since it gives no value."}}, "run_times": {"this_property": ["The learned potential PET-OMat, first guess at the structure, which DFT may not use (15 atoms): 10 s on 4 vCPUs (AMD EPYC).", "The learned potential PET-OMat, screening and relaxations of candidate slabs, 7 runs (at most 128 atoms): from 3.2 min (1 face) to 14 min (12 faces) on 16 vCPUs (AMD EPYC), summing to 42 min.", "r²SCAN+rVV10 single point, 16 runs: from 25 s (15 atoms, 891 k-points) to 9.2 min (135 atoms, 27 k-points, cell with vacuum) on 16 vCPUs (AMD EPYC), summing to 41 min.", "r²SCAN+rVV10 single point, 6 runs: from 10 s (15 atoms, 4×4×4 k-mesh) to 18 s (30 atoms, 36 k-points) on 4 vCPUs (AMD EPYC), summing to 90 s.", "r²SCAN+rVV10 relaxation in a fixed cell (90 atoms, 4 k-points, cell with vacuum, 15 steps): 2.2 min on 16 vCPUs (AMD EPYC).", "r²SCAN+rVV10 single point with band energies, 2 runs (15 atoms, bands at 1 k-point): 8 s (32 k-points) and 9 s (54 k-points) on 4 vCPUs (AMD EPYC).", "HSE06 single point with band energies, 2 runs (15 atoms, 54 k-points, bands at 1 k-point): 17 s each on 16 vCPUs (AMD EPYC).", "Together these used 23 vCPU-hours.", "These runs were for 6 cuts of its faces together."]}}